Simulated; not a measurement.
{"formula": "CuAlZrS4", "space_group": "Imma", "property": "refractive index and optical absorption", "method": {"name": "r²SCAN by independent particles, moved to HSE06's gap, without excitons, local fields, phonons or spin–orbit coupling", "program": "dft", "known_error": "In our tests on 54 crystals with direct gaps over 1.2 eV, it missed the refractive index measured below the gap by 3% on average, while Abbe numbers were about a quarter too high, and absorption near the edge was often only half the measured."}, "notes": ["The onsets share the error of HSE06's gap. In our tests on nine compounds of Cu with an early transition metal, HSE06 was usually too wide, by 0.3 eV on average, and in two such oxides of Ag it was within 0.25.", "The remaining notes are on the crystal's structure and ground state.", "r²SCAN puts Cu's and Ag's filled d levels too high, so such a compound's gap is typically 0.6 to 1.1 eV too narrow, and can close."], "caution": "Some of these results are doubtful; see the notes after them.", "values": {"refractive_index_at_long_wavelengths": 3.04, "electronic_permittivity": 9.22, "refractive_index_at_589_nm": 3.12, "refractive_index_at_589_nm_by_polarisation": {"along a": 2.86, "along b": 3.28, "along c": 3.26}, "birefringence_at_long_wavelengths": 0.295, "birefringence_at_589_nm": 0.426, "abbe_number": null, "onset_of_direct_absorption_at_1_per_μm_eV": 0.93, "onset_above_band_gap_eV": 0.06, "onset_of_direct_absorption_at_10_per_μm_eV": 2.37, "direct_absorption_at_589_nm_per_μm": 8.6, "efficiency_of_an_ideal_solar_cell_0.5_μm_thick_by_direct_absorption_percent": 27.5}, "structure": {"cell": {"a": 7.148, "b": 7.246, "c": 10.286}, "sites": [["Cu", "4e", 0, 0.25, 0.633], ["Al", "4c", 0.25, 0.25, 0.25], ["Zr", "4a", 0, 0, 0], ["S", "8h", 0, 0.0229, 0.2498], ["S", "8i", 0.2497, 0.25, 0.4929]], "relaxed_in": "r²SCAN", "starting_structure": "a calculated one from the Alexandria database"}, "ground_state": {"method": "r²SCAN", "program": "dft", "energy_above_hull_meV_per_atom": 46, "magnetic_order": "none"}, "notes_on_the_results": {"notes": ["Every transition is moved up by 0.66 eV, which makes the least direct gap 0.87 eV, as in HSE06. That is also its band gap.", "The transition across r²SCAN's least direct gap, at Γ, is weak: its Kane energy 2|p|²/m is 0.17 eV, as a mean over polarisations (0.00 along a, 0.00 along b and 0.52 along c). The first transition at that point whose mean Kane energy is 1 eV or more lies 1.91 eV higher.", "Some polarisation reaches 1 per μm at 0.89 eV, and at 1.05 eV all of them do, a spread of 0.16 eV. By axis, it is first reached at 0.92 eV along a, 1.05 eV along b and 0.89 eV along c.", "Up to 8 eV, the mean ε₂, smoothed, has peaks of 8.4 at 3.0 eV and 7.7 at 6.2 eV.", "Light of 589 nm lies above the direct gap, so the index there is the real part of a complex one, which we haven't tested and which can change fast with the wavelength. The mean index rises by 0.3723 from 656 to 486 nm, for an Abbe number of 5.7, which doesn't count, since the crystal absorbs at or near those wavelengths.", "Sunlight (AM1.5G) offers 52.1 mA/cm² above the band gap of 0.87 eV, of which a film 500 nm thick on a mirror, with no reflection at its front, absorbs 51.2. With only the radiative loss of a perfect absorber with that gap, a film's efficiency would be 27.5%. That is as uncertain as the absorption near the edge.", "The shift exceeds the gap that it corrects, so the strength of the absorption near the edge is uncertain."]}, "run_times": {"this_property": ["HSE06 single point (14 atoms, 4×4×4 k-mesh): 25 s on 16 vCPUs (AMD EPYC).", "HSE06 single point (14 atoms, 4×4×4 k-mesh): 80 s on 16 vCPUs (AMD EPYC).", "HSE06 single point with band energies (14 atoms, 4×4×4 k-mesh, bands at 4 k-points): 40 s on 16 vCPUs (AMD EPYC).", "r²SCAN single point with independent-particle optics, 2 runs (14 atoms, 5×5×5 k-mesh): 19 s (1 k-point for the optics, 28 empty bands) and 8.5 min (63 empty bands) on 4 vCPUs (AMD EPYC).", "Together these used 74 vCPU-minutes."]}}